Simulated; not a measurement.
{"formula": "PbZrO3", "space_group": "R-3", "property": "infrared spectrum", "method": {"name": "r²SCAN+rVV10, from the harmonic vibrations at Γ and the Born charges, with the response to a field in r²SCAN", "program": "dft", "known_error": "In our tests of r²SCAN on 200 measured infrared and Raman lines of 41 crystals, half of the frequencies were within 1.6% and nine in ten within 7%, soft ones worst, but no intensity was compared with a measurement."}, "notes": ["By symmetry, the optical modes are 5Ag + 5Eg, seen in Raman spectra alone; and 4Au + 4Eu, seen in infrared spectra alone.", "Only a few kinds of bond are examined in naming a mode's motion, so it may also stretch others.", "The lines are at their harmonic, transverse frequencies. Stability away from Γ wasn't calculated. Intensities are areas, averaged over directions and for a mole of the formula as it's written. A relative one has the largest as 100, and is null where symmetry forbids the line. Brackets give the direction of the field that is absorbed. Only the main shares of the kinetic energy are given.", "The values leave out spin–orbit coupling.", "The remaining notes are on the crystal's structure and ground state.", "The gap in r²SCAN+rVV10 is typically 20 to 30% too narrow, by our tests.", "With spin–orbit coupling a gap in r²SCAN+rVV10 is usually too narrow, so it needn't be nearer the real one than the gap without."], "caution": "The crystal's structure or ground state is in some doubt; see the notes after the results.", "structure": {"cell": {"a": 5.561, "c": 18.403}, "sites": [["Pb", "6c", 0, 0, 0.1203], ["Zr", "6c", 0, 0, 0.3367], ["O", "18f", 0.0042, 0.3652, 0.939]], "relaxed_in": "r²SCAN+rVV10", "starting_structure": "a calculated one from the Alexandria database"}, "values": {"infrared_active_lines": 8, "strongest_line_cm-1": 372, "its_intensity_km_per_mol": 2495, "total_intensity_km_per_mol": 6123, "highest_polar_longitudinal_frequency_cm-1": 647, "lines": [{"frequency_cm-1": 90, "symmetry": "Eg", "relative_intensity": null, "raman_active": true, "kinetic_energy": "Pb 97%"}, {"frequency_cm-1": 98, "symmetry": "Ag", "relative_intensity": null, "raman_active": true, "kinetic_energy": "Pb 88%"}, {"frequency_cm-1": 116, "symmetry": "Ag", "relative_intensity": null, "raman_active": true, "kinetic_energy": "Zr 86%"}, {"frequency_cm-1": 119, "symmetry": "Au (∥ c)", "relative_intensity": 4, "raman_active": false, "kinetic_energy": "O 41%, Pb 35%, Zr 24%"}, {"frequency_cm-1": 136, "symmetry": "Eu (⊥ c)", "relative_intensity": 5, "raman_active": false, "kinetic_energy": "Zr 41%, Pb 40%, O 19%"}, {"frequency_cm-1": 171, "symmetry": "Eg", "relative_intensity": null, "raman_active": true, "kinetic_energy": "O 92%"}, {"frequency_cm-1": 259, "symmetry": "Eu (⊥ c)", "relative_intensity": 65, "raman_active": false, "kinetic_energy": "O 76%, Zr 24%"}, {"frequency_cm-1": 271, "symmetry": "Ag", "relative_intensity": null, "raman_active": true, "kinetic_energy": "O 100%"}, {"frequency_cm-1": 296, "symmetry": "Au (∥ c)", "relative_intensity": 0, "raman_active": false, "kinetic_energy": "O 67%, Zr 27%"}, {"frequency_cm-1": 300, "symmetry": "Eg", "relative_intensity": null, "raman_active": true, "kinetic_energy": "Zr 91%"}, {"frequency_cm-1": 372, "symmetry": "Eu (⊥ c)", "relative_intensity": 100, "raman_active": false, "kinetic_energy": "O 92%", "motion": "stretches Zr–O"}, {"frequency_cm-1": 415, "symmetry": "Ag", "relative_intensity": null, "raman_active": true, "kinetic_energy": "O 97%", "motion": "stretches Zr–O"}, {"frequency_cm-1": 443, "symmetry": "Eg", "relative_intensity": null, "raman_active": true, "kinetic_energy": "O 100%", "motion": "stretches Zr–O"}, {"frequency_cm-1": 444, "symmetry": "Eu (⊥ c)", "relative_intensity": 13, "raman_active": false, "kinetic_energy": "O 98%", "motion": "stretches Zr–O"}, {"frequency_cm-1": 460, "symmetry": "Au (∥ c)", "relative_intensity": 58, "raman_active": false, "kinetic_energy": "O 78%, Zr 22%", "motion": "stretches Zr–O"}, {"frequency_cm-1": 496, "symmetry": "Eg", "relative_intensity": null, "raman_active": true, "kinetic_energy": "O 99%", "motion": "stretches Zr–O"}, {"frequency_cm-1": 622, "symmetry": "Au (∥ c)", "relative_intensity": 0, "raman_active": false, "kinetic_energy": "O 100%", "motion": "stretches Zr–O"}, {"frequency_cm-1": 650, "symmetry": "Ag", "relative_intensity": null, "raman_active": true, "kinetic_energy": "O 99%", "motion": "stretches Zr–O"}]}, "ground_state": {"method": "r²SCAN+rVV10", "program": "dft", "energy_above_hull_meV_per_atom": 89, "magnetic_order": "none"}, "notes_on_the_results": {"notes": ["The Born charges, as means over directions and each element's atoms, are 3.01 for Pb, 5.41 for Zr and −2.81 for O. A line's dipole needn't follow from the mean Born charges, since their principal values run from −4.04 to −1.30 for O.", "The remaining notes are on the crystal's structure and ground state.", "Another structure of this formula, a measured one (COD 2003071) in space group Pbam, lies 63 meV per atom below the crystal."]}, "run_times": {"this_property": ["r²SCAN+rVV10 finite-difference Γ-point phonons with their ground state (10 atoms, 4×4×4 k-mesh): 35 s on 16 vCPUs (Intel Xeon).", "r²SCAN DFPT permittivity and Born charges with their ground state (10 atoms, 4×4×4 k-mesh, further k-points of its own for the field's response): 7 s on 16 vCPUs (AMD EPYC).", "Together these used 11 vCPU-minutes."]}}